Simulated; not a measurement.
{"material": "amorphous Si₇₄Ba₂₆ oxide", "nominal_atomic_percent": {"Ba": 9.49, "O": 63.5, "Si": 27.01}, "how_its_cells_were_made": "The learned potential PET-MAD-S 1.6 cooled 6 melts of about 100 atoms (starting temperature 3900 to 4400 K) at 85 to 96 K/ps, with its pressure corrected to DFT's, to 45% of their starting temperature, and then to 300 K in a few ps. VASP, in r²SCAN+rVV10 without spin, then relaxed each glass's atoms and volume at 0 K. Springs kept the hot anions from pairing. So fast a quench leaves more disorder than a real glass has, and the composition may really crystallise or unmix.", "cell": "Number 3 of 6. One cell's values scatter about the glass's.", "atoms_in_the_cell": {"Ba": 9, "O": 63, "Si": 27}, "structure": {"method": "A learned potential's quench, last relaxed in r²SCAN+rVV10 by our DFT code.", "cubic_cell_side_angstrom": 11.461, "positions_angstrom": {"Ba": [[7.53, 3.23, 4.97], [0.85, 4.44, 3.43], [8.24, 9.56, 10.63], [8.39, 5.26, 9.38], [0.38, 9.22, 8.38], [3.12, 7.56, 0.38], [4.39, 9.36, 8.62], [9.92, 1.71, 1.81], [5.61, 3.18, 0.98]], "O": [[10.52, 8.14, 6.01], [0.97, 2.96, 10.79], [6.3, 4.45, 8.34], [1.96, 9.66, 10.42], [11.17, 4.61, 9.2], [4.78, 2.22, 8.19], [11.14, 10.51, 5.61], [11.31, 5.17, 0.31], [4.26, 11.18, 5.92], [4.64, 1.93, 4.47], [3.47, 7.13, 9.23], [11.11, 1.36, 7.65], [7.56, 5.97, 3.42], [1.38, 0.63, 0.1], [3.5, 10.65, 0.82], [8.32, 3.39, 11.27], [1.99, 5.35, 10.27], [9.74, 7.18, 10.84], [11.08, 11.36, 3.24], [3.6, 4.58, 8.26], [5.82, 0.36, 1.02], [5.39, 6.55, 2.18], [3.65, 8.97, 4.85], [8.1, 7.09, 6.32], [2.65, 3.78, 4.87], [9.87, 6.06, 4.58], [4.23, 6.49, 4.59], [6.56, 1.98, 10.1], [3.34, 2.48, 0.56], [7.28, 9.69, 6.57], [2.35, 9.78, 7.0], [7.17, 8.03, 8.65], [9.03, 1.95, 9.12], [10.29, 5.88, 7.2], [0.95, 2.54, 1.89], [0.31, 1.68, 5.15], [6.62, 0.71, 5.73], [0.11, 8.62, 3.62], [9.7, 6.36, 1.96], [9.6, 3.0, 6.12], [5.6, 11.16, 3.55], [10.02, 10.82, 9.11], [7.11, 1.8, 2.76], [6.12, 8.19, 4.09], [4.89, 4.27, 3.51], [2.91, 5.77, 2.3], [8.75, 0.37, 7.08], [0.51, 3.77, 6.78], [6.37, 0.04, 8.27], [9.96, 9.37, 1.62], [7.63, 8.24, 2.04], [4.58, 0.3, 10.11], [5.04, 3.85, 6.13], [1.23, 9.87, 1.51], [1.98, 11.1, 4.61], [5.5, 7.84, 6.55], [9.34, 3.97, 3.12], [8.51, 0.66, 11.36], [5.54, 9.51, 11.07], [7.91, 10.8, 2.32], [1.43, 6.04, 7.82], [0.32, 7.58, 1.15], [9.09, 9.23, 4.14]], "Si": [[4.97, 3.83, 7.78], [6.62, 0.33, 2.43], [7.28, 11.27, 6.92], [0.04, 8.96, 2.02], [4.15, 3.45, 4.81], [5.22, 0.51, 4.9], [0.16, 5.03, 7.69], [9.65, 6.77, 6.0], [0.64, 4.47, 10.54], [9.13, 5.52, 3.2], [0.42, 0.15, 4.57], [11.04, 2.43, 6.41], [2.72, 5.8, 8.84], [10.56, 6.6, 0.6], [4.89, 10.9, 0.05], [7.06, 8.14, 7.08], [1.78, 2.17, 0.57], [5.55, 1.19, 9.14], [4.24, 5.75, 3.14], [10.6, 9.23, 4.78], [4.83, 7.91, 5.06], [8.65, 9.42, 2.59], [9.77, 0.73, 8.33], [6.69, 7.24, 2.91], [8.18, 1.97, 10.53], [1.97, 10.62, 0.25], [2.94, 10.25, 5.61]]}}, "density": {"method": "The volume that VASP's r²SCAN+rVV10 gave after the learned potential's quench.", "known_error": "It was 4% from the measured density (root mean square) in 45 oxide glasses and dense films.", "g_per_cm3": 3.31}, "thermal_conductivity": {"method": "Calculated by the harmonic theory of Allen and Feldman, in r²SCAN+rVV10 without spin, by our plane-wave PAW DFT code. That relaxed the cell's atoms again at its volume, to 0.003 eV/Å, and found its force constants by perturbation theory, at 500 eV and Γ. They were interpolated to 4×4×4 wavevectors, with the long-ranged forces of the Born charges. A mode's diffusivity sums its couplings to the others by the heat flux, and we gave that sum's delta function a Gaussian's standard deviation of 1.4 meV, which is four spacings of the lower half of the modes. The modes have Bose–Einstein statistics, and the structure is frozen at every temperature. Anharmonicity, the long free paths of sound waves, any electrons' heat and a film's interfaces are left out.", "known_error": "It usually reads low, and it failed its check on films. For about 55 bulk oxide glasses at room temperature, it gave a median 0.8 of the measured value, and 0.65 to 1.1 for eight in ten. About a quarter of those were measured as diffusivities, which we multiplied by our own heat capacities. For 19 oxide and nitride films the median was 0.8 too, but that range was 0.5 to 1.6, and it predicted the changes between one laboratory's films no better than assuming none. In–Zn and In–Ga–Zn oxides read 0.45 to 0.75, and no oxide of Hf or Zr could be checked. Other temperatures are nearly unchecked, and the cold values can be much lower still, as Si₃N₄'s was at 100 K.", "at_300_k_w_per_m_k": 0.67, "along_x_y_and_z_at_300_k_w_per_m_k": [0.673, 0.726, 0.61], "by_temperature_w_per_m_k": {"100 K": 0.358, "150 K": 0.475, "200 K": 0.56, "250 K": 0.622, "300 K": 0.67, "400 K": 0.737, "500 K": 0.78, "600 K": 0.809}}, "dielectric_response": {"method": "Perturbation theory in r²SCAN+rVV10 by our DFT code, on a shifted 2×2×2 mesh, with the ions' part from the harmonic modes at Γ. One soft mode can dominate that part in a cell.", "known_error": "These weren't themselves checked against measurements. In 356 oxide cells both constants were a median 2% above those of a method in VASP, whose static constant erred by about 25% against measured oxides. That one was 1.6 to 1.8 times too high for five of nine films with much La or Zr, and only 0.4 to 0.6 of the four highest measured constants, those of Nb₂O₅, SrTa₂O₆, LaLuO₃ and a bismuth borate.", "electronic_dielectric_constant": 2.52, "static_dielectric_constant": 7.09, "mean_born_charges_e": {"Ba": 2.6, "O": -1.74, "Si": 3.18}}, "run_times": ["r²SCAN+rVV10 relaxation, perturbation theory with a field and Allen–Feldman sums in our DFT code (99 atoms): 498 s on 16 vCPUs (AMD EPYC)."]}